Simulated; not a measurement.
{"formula": "Mg2InPN4", "space_group": "Pmn2_1", "property": "point defect", "of": {"defect": "Mg vacancy"}, "method": {"name": "r²SCAN supercell at one k-point, searched from several starting structures in PBEsol, corrected for its size, and set against HSE06's band edges", "program": "VASP 6.6.1, with our DFT code for the band edges and the permittivity, and pydefect 0.10.1 for the correction", "known_error": "This sort of defect wasn't checked systematically, but donors' levels deeper than 0.1 eV were 0.4 eV from measured ones on average, and anion vacancies' 0.6 eV, and localised holes were up to 0.8 eV too deep; formation energies were 0.5 eV off for Schottky and Frenkel pairs, nearly all in halides, and a like calculation of neutral oxygen vacancies was 0.8 eV off."}, "notes": ["Charges from +4 to −2 were calculated, in a supercell of 64 atoms whose images lie 10.0 Å apart. There, at one mean-value k-point, away from Γ, VASP relaxed 51 defect structures with PBEsol, and then, with r²SCAN, the best at each charge that the defect held. A relaxation stops, often at its first step in the second functional, once it is predicted to gain under 4 meV more in the first or 8 meV in the second, and that gain is counted. One that runs out of steps may have up to 50 meV left. The size correction (after Kumagai and Oba) uses a static permittivity of 7.8 to 9.9 by axis.", "At a charge of 0 or above, the vacancy's holes can bond the anions around it in many ways. So further starting structures brought those anions together, or moved one towards the empty site. The most promising new structures, if any, were also relaxed in r²SCAN, and count where it finds them clearly lower. A still lower one isn't ruled out.", "The remaining notes are on the crystal's structure and ground state.", "The gap in r²SCAN is typically 20 to 30% too narrow, by our tests."], "caution": "Some of these results are doubtful; see the notes after them.", "values": {"host_band_gap_eV": 3.22, "stable_charges": null, "transition_levels": [{"charges": "0/-1", "above_valence_band_eV": null, "below_conduction_band_eV": null}, {"charges": "-1/-2", "above_valence_band_eV": 1.74, "below_conduction_band_eV": 1.47, "kind": "hole localised at the defect"}], "formation_energy_with_fermi_level_at_valence_band_top_eV": {"+4": 2.97, "+1": 4.35, "0": null, "-1": 5.38, "-2": 7.12}, "formation_energy_with_fermi_level_in_mid_gap_eV": 3.77, "growth_for_these_energies": {"chemical_potentials_from_elements_at_0_K_eV": {"Mg": -2.38}, "in_equilibrium_with": ["the phases into which the crystal would decompose, in its place", "elemental In", "solid InN from the Materials Project", "solid Mg₂PN₃ from the Materials Project", "solid MgP₂N₄ from our own calculations"]}, "opposite_growth": {"chemical_potentials_from_elements_at_0_K_eV": {"Mg": -1.4}, "in_equilibrium_with": ["the phases into which the crystal would decompose, in its place", "elemental In", "solid InN from the Materials Project", "solid Mg₃N₂ from the Materials Project"], "adds_to_formation_energy_eV": 0.98}, "unpaired_electrons": {"-1": 1, "-2": 0}, "capture_of_a_carrier": {"charge_before": -1, "captures": "electron", "zero_phonon_line_eV": 1.47, "relaxation_energy_eV": 0.74, "mean_phonon_energy_meV": 75, "huang_rhys_factor": 9.8, "classical_barrier_to_nonradiative_capture_eV": 0.18, "emission_peak_if_radiative_eV": 0.74, "emission_width_at_300_K_eV": 0.59}}, "structure": {"cell": {"a": 6.433, "b": 5.662, "c": 5.23}, "sites": [["Mg", "4b", 0.2472, 0.169, 0], ["In", "2a", 0, 0.3522, 0.4981], ["P", "2a", 0, 0.676, 0.9925], ["N", "2a", 0, 0.3938, 0.0828], ["N", "2a", 0, 0.6898, 0.6775], ["N", "4b", 0.2078, 0.8188, 0.1046]], "relaxed_in": "r²SCAN", "starting_structure": "a calculated one from the Alexandria database"}, "ground_state": {"method": "r²SCAN", "program": "our DFT code", "energy_above_hull_meV_per_atom": 8, "magnetic_order": "none"}, "notes_on_the_results": {"notes": ["Aligned by the mean electrostatic potential, HSE06's valence-band top lies 0.65 eV below r²SCAN's, and its conduction-band bottom 0.19 eV above r²SCAN's, whose gap is 2.38 eV with the supercell's settings. Unless it is said below, a deep level stays put while those edges move, so its depth changes by that edge's shift.", "The level (0/−1) isn't given: a further hole may well be held like the one before it, but this method can't show how deeply. At the level (−1/−2) the hole is localised on a single N (one with 1 In, 1 Mg and 1 P neighbours). Its energy is taken from the orbital that it empties, in the distorted cell with that orbital filled, since r²SCAN would spread it out, and moves with the valence-band top from r²SCAN to HSE06.", "At a charge of −2, its 4 nearest N (at first 2.04 to 2.09 Å away) move about 0.1 Å outwards. At a charge of +1, with one unpaired electron and 60% of the atoms' spin on one N, one N atom nearby moves 1.6 Å, and then has 1 N at 1.39 Å. At a charge of +4, one N atom nearby moves 2.3 Å, into the empty site, and then has 2 N at 1.36 Å. At a charge of −1 the defect has the localised hole. 59% of its orbital is on one N, with 20% on another N nearby. The first N's bond to P, of 1.61 Å, lengthens by 0.05 Å, its bond to Mg, of 2.00 Å, lengthens by 0.06 Å, and its bond to In, of 2.10 Å, lengthens by 0.07 Å.", "By these energies the crystal can't form from N₂ at 1000 K and 1 bar (−1.03 eV for N), so, of the growths that its competing phases allow, the one that needs the least of that gas is taken, whether or not it is the best. These energies put the crystal 8 meV per atom above its competing phases of other formulas, which is within the functional's error, so it is taken as level with them, which narrows the chemical potentials' range or fixes them.", "At a charge of −1 the defect can capture an electron from the conduction-band bottom, which frees 1.47 eV. The atoms then move, by 1.7 amu^½ Å in mass-weighted distance, and give 0.74 eV to phonons, so the emission peaks at 0.74 eV. Of that relaxation, 0.25 eV is the correction for the cell's size, mostly for the ions' polarisation beyond it. The motion and its forces are only those within the cell. By the forces that set off that motion, the phonons' mean energy is 75 meV, and so the Huang–Rhys factor is 9.8. That makes the band 0.56 eV wide at half its height in the cold, and 0.59 eV at 300 K. The two states' parabolas cross 0.18 eV up, which is the classical barrier to capture without light. Any error in HSE06's gap passes into these energies. Stiff modes rule the phonons' mean energy, so the Huang–Rhys factor is a lower bound. In our tests in GaN, this method's emission peaks were 0.15 to 0.9 eV too low.", "These further numbers aren't settled. States at a charge of +3, +2 and 0 aren't counted, since this method can't put a further, loosely held hole on the same footing as the trapped first one. If they are counted, then by r²SCAN's own states, at +4, +3, +2, +1, 0, −1 and −2, without the trapped one, (+4/+3) lies 0.15 eV above the valence-band top, (+3/+2) lies 0.19 eV above the valence-band top, (+2/0) lies 0.74 eV above the valence-band top, (0/−2) lies 1.17 eV above the valence-band top and the metastable (0/−1) lies 1.36 eV above the valence-band top. A carrier in a wide orbital is counted from its band edge there, and moves with it from r²SCAN to HSE06. The energy of so spread a hole depends on the cell. At its one k-point, the perfect crystal's highest filled level lies 0.03 eV below the valence-band top.", "With the Fermi level at the valence-band top, In on Mg's site and a distant vacancy of In together cost 1.3 eV less, so there this vacancy may turn into such a pair. Whether a charge more positive than 0 is stable isn't known, since that turns on an energy that this method can't give.", "These numbers aren't settled, and are only for information. The charges that came out stable are +4, +1, −1 and −2. With the Fermi level at the valence-band top, the formation energy came out at 5.13 eV or less at a charge of 0. A bound isn't a run's energy, but that of the next charge with a weakly bound carrier added. Counted from the valence-band top, the runs put the level (+4/+1) at 0.46 eV and the level (+1/−1) at 0.52 eV.", "The size correction reaches 2.3 eV, so the energy at a charge of +4 is less sure. Only the nearest neighbours are listed, so longer bonds may be left out. HSE06 often makes so wide a gap too narrow, by a few tenths of an eV or, in the widest, by over 2 eV, so levels may lie further from one edge or both than is given, and one just inside the true gap may be missed. The edges' error also passes into the formation energies of charged states, and of those with a shallow or localised carrier."]}, "run_times": {"this_property": ["Our DFT code, r²SCAN single point (16 atoms, 48 k-points): 7 s on 4 vCPUs (Intel Xeon 6975P-C).", "Our DFT code, HSE06 single point with band energies (16 atoms, 54 k-points, bands at 2 k-points): 54 s on 16 vCPUs (AMD EPYC).", "Our DFT code, r²SCAN single point with band energies (16 atoms, 108 k-points, bands at 4 k-points): 18 s on 4 vCPUs (AMD EPYC).", "Our DFT code, r²SCAN DFPT Γ-point phonons, permittivity and Born charges with their ground state (16 atoms, 96 k-points, further k-points of its own for the field's response): 52 s on 16 vCPUs (AMD EPYC).", "pydefect, finite-size charge corrections, 57 runs: 2 to 3 s each on 4 vCPUs, summing to 2.0 min.", "Its runs, timed or not, include those on the perfect crystal, and any on an element, but not those behind its hull of competing phases."]}}